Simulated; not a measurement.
{"formula": "B2AsP", "space_group": "P-4m2", "property": "Pockels effect", "method": {"name": "r²SCAN perturbation theory for χ⁽²⁾, the Raman tensors, the Born charges and the vibrations at Γ, in a clamped cell at 0 K and at low optical frequency", "program": "The DFT code, with our own scripts for combining those by Veithen, Gonze and Ghosez's formula", "known_error": "In our tests on three crystals whose gaps in r²SCAN are under 1.5 eV, CdSe's r was 0.9 times the measured one, GaAs's 1.4 times, and CuCl's had the wrong sign."}, "notes": ["r is in Voigt's notation, with x, y and z along a, b and c. Symmetry gives the entries that aren't listed, and all change sign in the inverted crystal.", "Each largest value is over all polarisations of the light and directions of the field. The field's sense, which isn't given, is the one that makes r positive, and its parts' signs follow that.", "A field E changes the refractive index n by −n³rE/2.", "The remaining notes are on the crystal's structure and ground state.", "The gap in r²SCAN is typically 20 to 30% too narrow, by our tests."], "structure": {"cell": {"a": 3.293, "c": 4.661}, "sites": [["B", "2g", 0, 0.5, 0.2624], ["As", "1a", 0, 0, 0], ["P", "1c", 0.5, 0.5, 0.5]], "relaxed_in": "r²SCAN", "starting_structure": "a calculated one from the Alexandria database"}, "values": {"largest_r_pm_per_V": 0.33, "largest_n3r_pm_per_V": 9.05, "largest_n3r_over_the_permittivity_along_the_field_pm_per_V": 0.99, "of_the_largest_r": {"light_polarised": "at θ = 55° from z and φ = 0° from x", "field": "at θ = 54° from z and φ = 0° from x", "electrons_part_pm_per_V": 0.54, "ions_part_pm_per_V": -0.2, "clamped_permittivity_along_the_field": 9.16, "vibrations_that_give_most": [{"frequency_cm-1": 761, "part_pm_per_V": -0.12, "kinetic_energy": "77% on B and 19% on P"}, {"frequency_cm-1": 763, "part_pm_per_V": -0.07, "kinetic_energy": "77% on B and 20% on P"}]}, "r_pm_per_V": {"r13": 0.29, "r51": 0.28}, "electrons_parts_pm_per_V": {"r13": 0.47, "r51": 0.46}, "ions_parts_pm_per_V": {"r13": -0.18, "r51": -0.18}, "refractive_indices_for_light_polarised": {"across c": 3.01, "along c": 3.018}}, "ground_state": {"method": "r²SCAN", "program": "dft", "energy_above_hull_meV_per_atom": 29, "magnetic_order": "none"}, "notes_on_the_results": {"notes": ["The electrons' response keeps r²SCAN's own gap, which is about 1.3 eV on its k-mesh, though a mesh can miss the band edges. The cell is clamped, as above its acoustic resonances, so the part that a piezoelectric strain adds is left out.", "The product n³r is largest for about the same light and field as r.", "The ratio of n³r to the clamped permittivity along the field is largest for about the same light and field as r."]}, "run_times": {"this_property": ["r²SCAN DFPT Raman tensors and χ⁽²⁾ with their ground state (4 atoms, 245 k-points, 4,693-point k-mesh for the density and further k-points of its own for the field's response): 1.9 min on 16 vCPUs (AMD EPYC).", "r²SCAN DFPT Γ-point phonons, permittivity and Born charges with their ground state (4 atoms, 490 k-points, 1,690-point k-mesh for the density and further k-points of its own for the field's response): 53 s on 4 vCPUs (AMD EPYC).", "Together these used 33 vCPU-minutes."]}}